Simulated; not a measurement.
{"formula": "Hf", "space_group": "P6_3/mmc", "property": "dilute substitutional solute", "of": {"solute": "Cu"}, "method": {"name": "r²SCAN supercell, relaxed in a fixed cell and corrected for its strain", "program": "dft", "known_error": "In pure non-magnetic metals, plain r²SCAN missed 22 measured heats of solution by 0.13 eV on average and up to 0.5, 32 changes of volume by 0.6 Å³ and up to 3.8, with transition metals' the worst, and 18 bindings with a vacancy by 0.07 eV and up to 0.2, and all three heats at saturation were 0.3 to 0.7 eV too high."}, "notes": ["One atom of Cu took the place of one of Hf in a supercell of 48 atoms that repeats every 10.1 Å, and the atoms were relaxed in the fixed cell.", "No site between the atoms was calculated. Each relaxation kept its starting symmetry, so a lower form with less would have been missed. Zero-point motion and the entropy of vibrations are left out.", "The values leave out spin–orbit coupling."], "caution": "The crystal's structure or ground state is in some doubt; see the notes after the results.", "values": {"replaces": "Hf", "heat_of_solution_from_its_element_eV": 0.7, "heat_of_solution_at_saturation_eV": 1.16, "change_of_volume_Å3_per_solute_atom": -10.7}, "structure": {"cell": {"a": 3.198, "c": 5.047}, "sites": [["Hf", "2c", "1/3", "2/3", 0.25]], "relaxed_in": "r²SCAN", "starting_structure": "a measured one from the Crystallography Open Database"}, "ground_state": {"method": "r²SCAN", "program": "dft", "energy_above_hull_meV_per_atom": 0, "magnetic_order": "none"}, "notes_on_the_results": {"notes": ["Its heat of solution is 0.70 eV, counted from fcc Cu (space group Fm-3m). At saturation the heat is 1.16 eV, with a chemical potential, counted from the element at 0 K, of −0.46 eV for Cu, in equilibrium with solid Hf₂Cu from the Materials Project. The higher that is, the less dissolves.", "Relaxing moves the nearest atoms: 12 Hf by 0.05 Å inwards on average. By the cell's stress and the host's bulk modulus, each atom of Cu would shrink the crystal by 10.7 Å³, or 48% of a mean atom's volume. For the fixed cell's strain, 0.02 eV has been taken off its energy there. The Cu has next to no moment.", "The remaining notes are on the crystal's structure and ground state.", "Learned potentials relaxed some other structures of this formula and put them higher, and DFT didn't calculate them, so one may still be lower."]}, "run_times": {"this_property": ["Choice of a supercell: 3 s on 16 vCPUs (Intel Xeon).", "r²SCAN single point, 3 runs (2 atoms, 3,888 k-points): 6 to 7 s each on 4 vCPUs (AMD EPYC), summing to 20 s.", "r²SCAN single point, 2 runs (48 atoms): 2.0 min (3×3×3 k-mesh, spin-polarised) and 3.6 min (162 k-points) on 16 vCPUs (AMD EPYC).", "r²SCAN relaxation in a fixed cell, 2 runs (48 atoms, 3×3×3 k-mesh): 81 s (5 steps) and 94 s (4 steps) on 16 vCPUs (AMD EPYC).", "Together these used 2.3 vCPU-hours.", "Its runs, timed or not, include those on the perfect crystal, but not any shared ones behind its elements' energies and its competing phases."]}}